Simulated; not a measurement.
{"formula": "ZrTi3Co4", "space_group": "P4/mmm", "property": "relaxed structure and formation energy", "method": {"name": "r²SCAN", "program": "dft", "known_error": "On magnetic metals in our tests, it missed measured formation enthalpies by 0.08 eV per atom and volumes by 2% on average. Its competing phases and elements may have used any of our builds. Put on one zero, their energies agreed within 0.13 meV per atom in nine of ten, but about one magnetic run in fifty ended in another state."}, "notes": ["A learned potential took the relaxation's first steps, and DFT finished it. No distortion of lower symmetry was looked for, except any that an order of spins or orbitals brings, so the crystal may be unstable against one.", "The hull is built from a list of measured and predicted phases of these elements, in the same method. Most of those were relaxed by a learned potential and then loosely by DFT, which in a few left the potential's cell as it was.", "In our tests the cohesive energies of 22 transition metals missed by 0.4 eV per atom on average, and a compound carries its elements' errors in proportion.", "The states at the Fermi level are averaged over about 0.1 eV.", "A label such as Ti1 counts that element's sites, in the structure's order.", "The formation energy is relative to ω-Zr (lower in r²SCAN than its usual form), ω-Ti (lower in r²SCAN than its usual form) and ferromagnetic fcc Co (lower in r²SCAN than its usual form).", "Our list of phases has no other structure of this formula, so none was compared.", "r²SCAN puts the magnetic metals Cr, Fe and Co too low in energy beside many of their compounds, so one that has been made can seem unstable, most of all where that element is among its competing phases. In our tests, the formation energies of CoSb, Co₂P, Zr₂Co, HfCo₂, FeGe, FeSi and Cr₃Si lay about 0.1 to 0.2 eV per atom above measured ones, but those of Pt's alloys with Cr or Fe (CrPt₃, FePt, FePt₃ and Fe₃Pt) lay about as far below.", "r²SCAN can give a metal moments that are too large, or that the real one lacks, and can choose the wrong order."], "values": {"formation_energy_eV_per_atom": -0.354, "energy_above_hull_meV_per_atom": 32, "cohesive_energy_eV_per_atom": 5.19, "band_gap_eV": 0.0, "states_at_fermi_level_per_eV_per_atom": 0.58, "unenhanced_sommerfeld_coefficient_mJ_per_K2_per_mol_of_atoms": 1.36, "density_g_per_cm3": 6.9, "volume_Å3_per_atom": 14.15, "magnetic_order": "ferromagnetic", "kind_of_order_is_decided_in_this_method": true, "net_moment_μB_per_formula_unit": 3.7, "dimensions_of_bonding": 3, "is_polar": false, "nearest_neighbours_Å": {"Ti–Co": 2.6, "Zr–Co": 2.68}, "neighbours": {"Zr": "8 Co at 2.68 Å and 6 Ti (4 at 3.04 and 2 at 3.07 Å)", "Ti1": "8 Co at 2.60 Å, 4 Ti at 3.04 Å and 2 Zr at 3.07 Å", "Ti2": "8 Co at 2.68 Å, 4 Zr at 3.04 Å and 2 Ti at 3.07 Å", "Ti3": "8 Co at 2.60 Å and 6 Ti (4 at 3.04 and 2 at 3.07 Å)", "Co": "6 Ti (4 at 2.60 and 2 at 2.68 Å), 2 Zr at 2.68 Å and 5 Co (1 at 2.91 and 4 at 3.04 Å)"}, "lowest_mixture_of_other_formulas": [{"formula": "TiCo", "space_group": "Pm-3m", "share_of_atoms": 0.75, "formation_energy_eV_per_atom": -0.408, "structure_is_from": "the Materials Project"}, {"formula": "ZrCo", "space_group": "Pm-3m", "share_of_atoms": 0.25, "formation_energy_eV_per_atom": -0.318, "structure_is_from": "the Materials Project"}], "energy_above_that_mixture_meV_per_atom": 32}, "structure": {"cell": {"a": 4.296, "c": 6.131}, "sites": [["Zr", "1a", 0, 0, 0], ["Ti", "1b", 0, 0, 0.5], ["Ti", "1c", 0.5, 0.5, 0], ["Ti", "1d", 0.5, 0.5, 0.5], ["Co", "4i", 0, 0.5, 0.2625]], "relaxed_in": "r²SCAN", "before_relaxation": {"source": "a calculated one from the Alexandria database", "space_group": "P4/mmm", "cell": {"a": 4.235, "c": 6.236}, "sites": [["Zr", "1a", 0, 0, 0], ["Ti", "1b", 0, 0, 0.5], ["Ti", "1c", 0.5, 0.5, 0], ["Ti", "1d", 0.5, 0.5, 0.5], ["Co", "4i", 0, 0.5, 0.2687]]}}, "run_times": {"relaxation_and_ground_state": ["The learned potential PET-OMat, first guess at the structure, which DFT may not use (8 atoms): 10 s on 4 vCPUs (AMD EPYC).", "r²SCAN single point, 2 runs (8 atoms, spin-polarised): 24 s (256 k-points, light settings) and 27 s (96 k-points) on 4 vCPUs (Intel Xeon).", "r²SCAN relaxation, 7 runs (spin-polarised): from 10 s (8 atoms, 768 k-points, 5 steps) to 34 s (16 atoms, 384 k-points, 4 steps) on 16 vCPUs, summing to 2.4 min.", "r²SCAN single point, 15 runs: from 6 s (8 atoms, 256 k-points, light settings) to 42 s (16 atoms, 128 k-points, spin-polarised, light settings) on 4 vCPUs (Intel Xeon), summing to 7.0 min.", "r²SCAN single point, 3 runs (spin-polarised): from 27 s (16 atoms, 384 k-points) to 43 s (32 atoms, 64 k-points, light settings) on 16 vCPUs (Intel Xeon), summing to 1.8 min.", "r²SCAN single point with band energies (8 atoms, 768 k-points, bands at 193 k-points, spin-polarised): 25 s on 16 vCPUs (Intel Xeon).", "Together these used 1.8 vCPU-hours."]}}